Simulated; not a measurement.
{"series": "Guests making the same hops into vacancies of amorphous MoN, in which only the guest changes", "guest": "Hf", "host": "amorphous MoN", "what": "One Hf atom on a site of Mo, hopping into a vacancy of that site's element beside it. A real glass needn't diffuse by vacancies, which can close up, above all when it's warm.", "method": "Plane-wave PAW DFT in our DFT code, in neutral cells at the host's own lattice, with a Gaussian smearing of 0.1 eV and no vibrational terms. r²SCAN relaxed the atoms to about 0.025 eV/Å, and ran climbing-image elastic bands to 0.06, at the one k-point (¼, ¼, ¼) and without the program's default test that a top has only one unstable direction. Its energies are single points with a search for lower electronic states, on a shifted 2×2×2 mesh, with a smooth cutoff centred on 510 eV, and are extrapolated to no smearing. PBEsol and RPBE have the same structures, scaled to the host's volume in that functional, with no relaxation or search of their own, so a very low barrier can come out negative. They start from r²SCAN's state, or for a foreign guest from V to Ni afresh, with a moment on it.", "search": "The learned potential PET-MAD-S 1.6 tried 24 random vacancies, each with up to three of its nearest like atoms. 24 stayed open at both ends of a hop with a barrier, and each took its easiest such hop. r²SCAN ran 12 of them for the host's own atom, and these are among those that it confirmed. So they aren't a fair sample of all its sites, and probably favour that atom over a guest. A guest starts from that atom's band. The potential also relaxed three bowed paths for it, and r²SCAN ran the lowest that went another way, if that was about as low. Other neighbours' hops, and the vacancy's way back round the guest, weren't tried.", "definitions": "The substitution energy is that of exchanging a host atom for the guest, with both elements as reservoirs. It and the binding count from any lower state to which the host relaxed once its atom was put back (host_settled_by_eV). A vacancy's formation energy is against its own element too. The binding is positive where the guest makes the vacancy cheaper to form. The barrier is the path's top over its start. The activation over the host's own atom is the guest's barrier, less that atom's on the same hop and less the binding. An element's reference is its crystal, relaxed in each functional: hexagonal close-packed Hf; body-centred cubic Mo. A rate is (kT/h) exp(−barrier/kT), with that prefactor assumed, for a guest that is already at the start. It ignores the hop back, and so is no rate of diffusion. Neighbours lie within 0.45 Å of the sum of the two covalent radii. Charges and volumes are Bader's, and are null where the program warned of unstable basins at or beside the guest, and for Be, whose charges proved erratic. Moments are Hirshfeld's, and in a host that is otherwise no magnet a small one on the cell alone may be an artefact. atoms_near lists those within 3.6 Å of the guest, by their x, y and z from it in Å. band is at the one k-point, and gives each image's distance of the guest from its start in Å, and its energy in eV. Of the other bands, an unfinished one was usually stopped as too high, so its top is no saddle, and one to no well ends under 0.05 eV below its top. band's_warnings are the program's own codes. estimated_change_at_a_relaxed_volume_eV comes from the pressures and the bulk modulus, and isn't included in any value.", "lab_check": "This sort of host hasn't been checked. In metallic glasses, changes between guests in the main method's mean activation over the host's own atom missed those in measured activation energies of diffusion by 105% of their size.", "known_errors": "Sites differ, and one guest's barriers in one host scatter by a median 60% of their mean. A missed path leaves a barrier too high. Twice as many bowed paths from another seed moved 48 barriers by a mean of 0.000 eV (0.0% of their mean size). Going from the one k-point to the mesh moved 1309 barriers of voids and vacancies by a mean of 0.05 eV (5% of their mean size), and a 3×3×3 mesh then moved 16 voids' barriers by a mean of 0.02 eV (1% of their mean size). VASP's r²SCAN, on the same structures, differed from 23 barriers by a mean of 0.005 eV (0.5% of their mean size). The test of a top's order left 13 voids' barriers unchanged, 12 of them in metallic glasses. Three more, in trial cells of nitrides, gave no comparison, as the repeat found a lower start. No larger cell was tried.", "the_host": {"cells": "3 periodic cells with no surface, chosen from four or five for a low energy and no strong Bragg peak, though so small a cell can be partly ordered or demixed. Learned potentials quenched them from the melt (NEP89, under 1 GPa, at about 400 K/ps; PET-MAD-S 1.6 at about 200 K/ps), with springs to keep hot anions from pairing. The learned PET-MAD-S 1.6 annealed each briefly and kept whichever of 430 or more local disturbances, swaps of unlike atoms among them, lowered it, and r²SCAN relaxed it to about zero stress. Such a glass can still settle further, and a deposited film can be more porous, less pure or crystalline.", "atoms_in_a_cell": {"Mo": 56, "N": 56}, "in_r²SCAN_without_spin": {"density_g_cm3": 7.95, "one_cell's_rough_bulk_modulus_GPa": 240, "states_at_the_Fermi_level_per_eV_and_atom": 0.39, "mean_Bader_charges_e": {"Mo": 1.4, "N": -1.4}}}, "over_the_hops": {"on_Mo_sites": {"substitution_energy_eV": {"count": 4, "mean": {"r²SCAN": -2.0, "PBEsol": -1.79, "RPBE": -1.76}, "r²SCAN's_range": [-2.43, -1.64], "r²SCAN's_standard_error": 0.16, "methods'_agreement_beyond_0.05_eV": {"on_each_member's_sign": {"agree": 4, "disagree": 0}, "on_each_pair's_order": {"agree": 5, "disagree": 1}}}, "binding_to_the_vacancy_eV": {"count": 3, "mean": {"r²SCAN": 0.43, "PBEsol": 0.44, "RPBE": 0.26}, "r²SCAN's_range": [0.13, 0.91], "r²SCAN's_standard_error": 0.24, "methods'_agreement_beyond_0.05_eV": {"on_each_member's_sign": {"agree": 2, "disagree": 1}, "on_each_pair's_order": {"agree": 3, "disagree": 0}}}, "barrier_eV": {"count": 4, "mean": {"r²SCAN": 0.69, "PBEsol": 0.73, "RPBE": 0.64}, "r²SCAN's_range": [0.35, 0.99], "r²SCAN's_standard_error": 0.13, "methods'_agreement_beyond_0.05_eV": {"on_each_member's_sign": {"agree": 4, "disagree": 0}, "on_each_pair's_order": {"agree": 5, "disagree": 0, "too_close_to_tell": 1}}}, "activation_over_the_host's_own_atom_eV": {"count": 3, "mean": {"r²SCAN": -0.86, "PBEsol": -0.85, "RPBE": -0.75}, "r²SCAN's_range": [-1.09, -0.56], "r²SCAN's_standard_error": 0.16, "methods'_agreement_beyond_0.05_eV": {"on_each_member's_sign": {"agree": 3, "disagree": 0}, "on_each_pair's_order": {"agree": 3, "disagree": 0}}}}}, "hops": [{"hop": 1, "cell": 1, "between_sites_of": "Mo", "doubts": ["Some of these results are doubtful; see the notes after them."], "barrier_eV": {"PBEsol": 0.69}, "end_over_start_eV": {"PBEsol": -1.02, "RPBE": -1.13}, "substitution_energy_eV": {"r²SCAN": -1.64, "PBEsol": -1.49, "RPBE": -1.39}, "binding_to_the_vacancy_eV": {"r²SCAN": 0.24, "PBEsol": 0.22, "RPBE": 0.06}, "activation_over_the_host's_own_atom_eV": {"r²SCAN": -0.56, "PBEsol": -0.62, "RPBE": -0.53}, "barrier_of_the_host's_own_atom_eV": {"r²SCAN": 0.97, "PBEsol": 1.08, "RPBE": 1.12}, "vacancy's_formation_energy_with_no_guest_eV": {"PBEsol": 2.92, "RPBE": 2.32}, "log10_of_the_hop's_rate_per_s": {"100 °C": {"r²SCAN": 4.2, "PBEsol": 3.6, "RPBE": 4.1, "spread": 0.6}, "400 °C": {"r²SCAN": 8.3, "PBEsol": 8.0, "RPBE": 8.3, "spread": 0.3}}, "in_r²SCAN": {"with_no_vacancy": {"distance_from_the_site_Å": 0.1, "neighbours": {"Mo": {"count": 12, "shortest_Å": 2.84, "mean_Å": 3.12}, "N": {"count": 4, "shortest_Å": 2.06, "mean_Å": 2.14}}, "charge_e": 1.89, "volume_Å³": 11.2, "moment_μB": 0.0}, "at_the_start": {"neighbours": {"Mo": {"count": 11, "shortest_Å": 2.84, "mean_Å": 3.12}, "N": {"count": 5, "shortest_Å": 2.17, "mean_Å": 2.23}}, "charge_e": 2.02, "volume_Å³": 11.5, "moment_μB": 0.0}, "at_the_top": {"neighbours": {"Mo": {"count": 9, "shortest_Å": 2.72, "mean_Å": 3.17}, "N": {"count": 4, "shortest_Å": 2.07, "mean_Å": 2.13}}, "charge_e": 2.06, "volume_Å³": 11.8, "moment_μB": 0.0, "atoms_near": "N 0.88 1.19 1.45; N 1.18 0.79 -1.57; N -1.69 0.39 -1.28; N 0.80 -1.92 0.68; Mo 1.04 -0.83 2.37; Mo 2.49 1.49 0.18; Mo -2.38 -1.54 -0.65; Mo -0.54 0.58 -2.83; Mo -1.80 -0.92 2.23; N -0.84 3.02 0.07; N -3.10 0.02 0.87; N -1.04 -2.79 -1.32; Mo 2.73 -1.85 0.13; N 1.92 -1.95 -1.90; N -1.91 -2.68 1.22; Mo -0.41 1.62 3.12; Mo -2.87 2.02 -0.48"}, "moving_most_across_the_top": "the guest", "at_the_end": {"neighbours": {"Mo": {"count": 10, "shortest_Å": 2.99, "mean_Å": 3.14}, "N": {"count": 4, "shortest_Å": 2.07, "mean_Å": 2.14}}, "charge_e": 2.04, "volume_Å³": 12.1, "moment_μB": 0.0}, "jump_Å": 2.48, "neighbours_left_behind": 9, "other_atoms_that_moved_over_1_Å": [], "band": [[0.0, 0.0], [0.2, 0.07], [0.6, 0.33], [0.9, 0.49], [1.2], [1.6, 0.46], [2.0, -0.1], [2.3, -0.7], [2.4, -0.94], [2.5, -1.01], [2.5, -1.07]], "moved_with_spin": false, "rise_in_the_cell's_pressure_from_start_to_top_GPa": -0.04, "estimated_change_at_a_relaxed_volume_eV": {"barrier": 0.0}}, "notes_on_the_results": {"doubts": ["At the start, a host atom lies over 1 Å from its place in the hop of the host's own atom."]}}, {"hop": 2, "cell": 1, "between_sites_of": "Mo", "barrier_eV": {"r²SCAN": 0.99, "PBEsol": 0.92, "RPBE": 0.91}, "end_over_start_eV": {"r²SCAN": -0.04, "PBEsol": 0.02, "RPBE": -0.05}, "substitution_energy_eV": {"r²SCAN": -2.43, "PBEsol": -2.07, "RPBE": -2.09}, "binding_to_the_vacancy_eV": {"r²SCAN": 0.91, "PBEsol": 0.94, "RPBE": 0.78}, "activation_over_the_host's_own_atom_eV": {"r²SCAN": -1.09, "PBEsol": -1.11, "RPBE": -1.04}, "barrier_of_the_host's_own_atom_eV": {"r²SCAN": 1.17, "PBEsol": 1.1, "RPBE": 1.17}, "vacancy's_formation_energy_with_no_guest_eV": {"r²SCAN": 1.93, "PBEsol": 2.22, "RPBE": 1.52}, "log10_of_the_hop's_rate_per_s": {"100 °C": {"r²SCAN": -0.5, "PBEsol": 0.4, "RPBE": 0.6, "spread": 1.1}, "400 °C": {"r²SCAN": 5.7, "PBEsol": 6.2, "RPBE": 6.3, "spread": 0.6}}, "in_r²SCAN": {"with_no_vacancy": {"distance_from_the_site_Å": 0.2, "neighbours": {"Mo": {"count": 9, "shortest_Å": 2.91, "mean_Å": 3.15}, "N": {"count": 6, "shortest_Å": 2.08, "mean_Å": 2.18}}, "charge_e": 2.27, "volume_Å³": 10.2, "moment_μB": 0.0}, "at_the_start": {"neighbours": {"Mo": {"count": 8, "shortest_Å": 3.02, "mean_Å": 3.2}, "N": {"count": 6, "shortest_Å": 2.11, "mean_Å": 2.23}}, "charge_e": 2.33, "volume_Å³": 11.1, "moment_μB": 0.0}, "at_the_top": {"neighbours": {"Mo": {"count": 7, "shortest_Å": 2.96, "mean_Å": 3.23}, "N": {"count": 5, "shortest_Å": 2.06, "mean_Å": 2.21}}, "charge_e": 2.34, "volume_Å³": 11.8, "moment_μB": 0.0, "atoms_near": "N 1.67 0.93 -0.77; N 1.07 -1.76 0.37; N -1.97 0.57 0.47; N 0.16 1.46 1.65; N -1.36 -1.72 -1.32; N -0.66 0.87 -2.73; Mo -1.48 2.45 0.76; Mo 1.14 2.78 0.35; Mo 2.71 -1.23 -0.71; Mo -2.79 -1.26 0.04; N 1.65 -1.29 -2.38; Mo 0.75 2.24 -2.20; N 0.84 -1.07 3.20; Mo 0.15 -2.60 -2.49"}, "moving_most_across_the_top": "the guest", "at_the_end": {"neighbours": {"Mo": {"count": 9, "shortest_Å": 3.0, "mean_Å": 3.29}, "N": {"count": 5, "shortest_Å": 2.09, "mean_Å": 2.15}}, "charge_e": 2.31, "volume_Å³": 11.3, "moment_μB": 0.0}, "jump_Å": 2.06, "neighbours_left_behind": 8, "other_atoms_that_moved_over_1_Å": [], "band": [[0.0, 0.0], [0.1, 0.12], [0.4, 0.73], [0.8, 0.99], [1.1, 0.82], [1.5, 0.46], [1.7, 0.12], [1.8, 0.07], [1.9, 0.03], [2.0, -0.01], [2.1, -0.06]], "moved_with_spin": false, "rise_in_the_cell's_pressure_from_start_to_top_GPa": -0.12, "estimated_change_at_a_relaxed_volume_eV": {"barrier": 0.0}}}, {"hop": 3, "cell": 2, "between_sites_of": "Mo", "no_binding": "Beside the vacancy the guest led to an arrangement that is lower for the host's own atom too, and that gain would count as binding.", "doubts": ["Some of these results are doubtful; see the notes after them."], "barrier_eV": {"r²SCAN": 0.78, "PBEsol": 0.8, "RPBE": 0.67}, "end_over_start_eV": {"r²SCAN": -0.22, "PBEsol": -0.12, "RPBE": -0.22}, "substitution_energy_eV": {"r²SCAN": -1.98, "PBEsol": -1.81, "RPBE": -1.74}, "barrier_of_the_host's_own_atom_eV": {"r²SCAN": 1.79, "PBEsol": 1.87, "RPBE": 1.65}, "vacancy's_formation_energy_with_no_guest_eV": {"r²SCAN": 1.06, "PBEsol": 1.34, "RPBE": 0.83}, "log10_of_the_hop's_rate_per_s": {"100 °C": {"r²SCAN": 2.4, "PBEsol": 2.1, "RPBE": 3.8, "spread": 1.7}, "400 °C": {"r²SCAN": 7.3, "PBEsol": 7.1, "RPBE": 8.1, "spread": 1.0}}, "in_r²SCAN": {"with_no_vacancy": {"distance_from_the_site_Å": 0.2, "neighbours": {"Mo": {"count": 10, "shortest_Å": 2.77, "mean_Å": 3.1}, "N": {"count": 4, "shortest_Å": 2.09, "mean_Å": 2.18}}, "charge_e": 1.88, "volume_Å³": 12.2, "moment_μB": 0.0, "cell's_moment_μB": 0.2}, "at_the_start": {"neighbours": {"Mo": {"count": 11, "shortest_Å": 2.88, "mean_Å": 3.27}, "N": {"count": 4, "shortest_Å": 2.11, "mean_Å": 2.17}}, "charge_e": 1.97, "volume_Å³": 13.1, "moment_μB": 0.0, "atoms_near": "N -0.56 -1.80 0.94; N -0.78 0.63 -1.90; N 0.91 -1.46 -1.33; N -0.50 2.16 0.40; Mo 1.26 2.13 1.49; Mo -2.39 -1.14 1.49; Mo -2.65 -0.25 -1.49; N 2.26 -1.59 1.33; Mo 0.20 2.67 -1.49; Mo -0.16 -3.07 -0.76; N -2.95 0.75 1.01; Mo 2.68 -1.72 -0.56; Mo -0.26 -1.19 -3.01; Mo -1.77 1.97 2.02; N 1.91 1.92 -2.30; Mo 3.20 1.35 -0.91"}, "at_the_top": {"neighbours": {"Mo": {"count": 9, "shortest_Å": 2.94, "mean_Å": 3.21}, "N": {"count": 6, "shortest_Å": 2.08, "mean_Å": 2.37}}, "charge_e": 2.14, "volume_Å³": 12.1, "moment_μB": 0.0, "cell's_moment_μB": 0.4}, "moving_most_across_the_top": "the guest", "at_the_end": {"neighbours": {"Mo": {"count": 9, "shortest_Å": 2.75, "mean_Å": 3.09}, "N": {"count": 5, "shortest_Å": 2.06, "mean_Å": 2.21}}, "charge_e": 1.97, "volume_Å³": 12.7, "moment_μB": 0.0, "cell's_moment_μB": 0.1}, "jump_Å": 2.42, "neighbours_left_behind": 9, "other_atoms_that_moved_over_1_Å": [], "band": [[0.0, 0.0], [0.2, 0.18], [0.3, 0.14], [0.3, 0.25], [0.8, 0.58], [1.5, 0.8], [2.2, 0.17], [2.3, -0.14], [2.4, -0.16], [2.4, -0.52], [2.4, -0.22]], "band's_warnings": ["neb_end_point"], "moved_with_spin": false, "rise_in_the_cell's_pressure_from_start_to_top_GPa": 0.03, "estimated_change_at_a_relaxed_volume_eV": {"barrier": 0.0}}, "notes_on_the_results": {"doubts": ["Between its ends the band dips 0.3 eV below both, so the barrier isn't that of leaving the lowest state on the way.", "At the start, a host atom lies over 1 Å from its place in the hop of the host's own atom.", "At the end, a host atom lies over 1 Å from its place in the hop of the host's own atom."]}}, {"hop": 4, "cell": 3, "between_sites_of": "Mo", "barrier_eV": {"r²SCAN": 0.35, "PBEsol": 0.52, "RPBE": 0.32}, "end_over_start_eV": {"r²SCAN": -1.72, "PBEsol": -1.84, "RPBE": -1.56}, "substitution_energy_eV": {"r²SCAN": -1.93, "PBEsol": -1.79, "RPBE": -1.82}, "binding_to_the_vacancy_eV": {"r²SCAN": 0.13, "PBEsol": 0.16, "RPBE": -0.06}, "activation_over_the_host's_own_atom_eV": {"r²SCAN": -0.94, "PBEsol": -0.83, "RPBE": -0.69}, "barrier_of_the_host's_own_atom_eV": {"r²SCAN": 1.16, "PBEsol": 1.19, "RPBE": 1.07}, "vacancy's_formation_energy_with_no_guest_eV": {"PBEsol": 1.6, "RPBE": 0.71}, "log10_of_the_hop's_rate_per_s": {"100 °C": {"r²SCAN": 8.1, "PBEsol": 5.8, "RPBE": 8.5, "spread": 2.7}, "400 °C": {"r²SCAN": 10.5, "PBEsol": 9.2, "RPBE": 10.7, "spread": 1.5}}, "in_r²SCAN": {"with_no_vacancy": {"distance_from_the_site_Å": 0.1, "neighbours": {"Mo": {"count": 8, "shortest_Å": 2.82, "mean_Å": 2.98}, "N": {"count": 5, "shortest_Å": 2.09, "mean_Å": 2.17}}, "charge_e": 2.01, "volume_Å³": 11.3, "moment_μB": 0.0, "cell's_moment_μB": 0.0}, "at_the_start": {"neighbours": {"Mo": {"count": 8, "shortest_Å": 2.82, "mean_Å": 3.1}, "N": {"count": 6, "shortest_Å": 2.03, "mean_Å": 2.3}}, "charge_e": 2.14, "volume_Å³": 11.6, "moment_μB": 0.0, "atoms_near": "N 1.16 -0.99 1.34; N -1.59 -0.22 1.31; N -0.84 -1.44 -1.34; N 1.60 1.55 0.32; N -1.75 1.77 -0.64; N 0.40 0.56 -2.67; Mo 0.32 2.48 -1.30; Mo -1.60 0.42 -2.33; Mo 0.02 0.06 2.90; Mo -2.44 -1.75 -0.26; Mo -2.35 1.63 1.30; Mo 2.56 0.30 1.95; Mo 0.66 2.74 1.73; N -1.69 -2.67 1.28; N 1.77 -2.36 -1.96; Mo 0.12 -1.76 -3.07"}, "at_the_top": {"neighbours": {"Mo": {"count": 10, "shortest_Å": 2.91, "mean_Å": 3.38}, "N": {"count": 4, "shortest_Å": 2.01, "mean_Å": 2.07}}, "charge_e": 2.25, "volume_Å³": 12.5, "moment_μB": 0.0, "atoms_near": "N 1.75 -0.02 0.98; N -0.64 -0.42 -1.89; N -1.19 -1.62 0.63; N -0.98 1.02 1.57; Mo 0.75 0.94 2.65; Mo -2.47 -1.11 -1.10; Mo -2.47 -0.48 1.82; N 2.03 2.40 -0.04; N -1.44 2.62 -1.05; Mo -0.92 1.42 -2.74; Mo -2.09 2.48 0.82; N 0.47 -3.25 -0.66; N 0.53 -1.10 3.22; N 2.16 -1.48 -2.37; Mo 2.35 -1.45 2.30"}, "moving_most_across_the_top": "the guest", "at_the_end": {"neighbours": {"Mo": {"count": 9, "shortest_Å": 3.05, "mean_Å": 3.34}, "N": {"count": 6, "shortest_Å": 2.08, "mean_Å": 2.22}}, "charge_e": 2.43, "volume_Å³": 11.1, "moment_μB": 0.0, "cell's_moment_μB": 0.9}, "jump_Å": 2.48, "neighbours_left_behind": 9, "other_atoms_that_moved_over_1_Å": ["Mo 1.3"], "band": [[0.0, 0.0], [0.2, 0.05], [0.5, 0.05], [1.1, 0.32], [1.7, -0.18], [2.1, -1.04], [2.2, -1.51], [2.3, -1.76], [2.4, -1.44], [2.4, -1.46], [2.5, -1.68]], "band's_warnings": ["neb_end_point"], "moved_with_spin": false, "rise_in_the_cell's_pressure_from_start_to_top_GPa": 1.02, "estimated_change_at_a_relaxed_volume_eV": {"barrier": -0.01}}}], "run_times": ["r²SCAN relaxations and elastic bands in our DFT code, for a hop into a vacancy, 8 runs (111 atoms): 36 to 77 s each on one H100.", "searches for lower electronic states, and single points in r²SCAN, PBEsol and RPBE, in our DFT code, 6 runs (111 to 112 atoms): 28 to 104 s each on one H200.", "a search for paths on the learned potential PET-MAD-S 1.6, 4 runs (111 atoms): 625 to 999 s each on 4 vCPUs (AMD EPYC, Intel Xeon).", "searches for lower electronic states, and single points in r²SCAN, PBEsol and RPBE, in our DFT code, 9 runs (111 to 112 atoms): 33 to 119 s each on one H100.", "r²SCAN relaxations in our DFT code, of a guest on the host's site, 4 runs (112 atoms): 156 to 460 s each on 8 vCPUs (AMD EPYC 9755, Intel Xeon).", "r²SCAN relaxation of an element's crystal in our DFT code, 2 runs (1 to 2 atoms): 9 to 15 s each on 8 vCPUs (AMD EPYC).", "PBEsol relaxation of an element's crystal in our DFT code, 2 runs (1 to 2 atoms): 7 to 10 s each on 8 vCPUs (AMD EPYC).", "RPBE relaxation of an element's crystal in our DFT code, 2 runs (1 to 2 atoms): 6 to 11 s each on 8 vCPUs (AMD EPYC)."]}